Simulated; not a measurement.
{"formula": "CeAgVO5", "space_group": "C2/c", "property": "effective masses", "method": {"name": "r²SCAN without spin–orbit coupling or phonons, as the bare bands' conductivity masses, averaged over each edge's carriers at 300 K", "program": "The DFT code and BoltzTraP2 26.3.1"}, "notes": ["A carrier's mass is the harmonic mean over directions.", "The distance to the next band is the least at one k-point, among the states within 0.1 eV of the edge.", "Values are capped at 50 mₑ. A heavier mass is only rough, and the interpolation's noise can make it far too light.", "Coordinates of k are in the reciprocal axes of the conventional cell.", "The remaining notes are on the crystal's structure and ground state.", "r²SCAN puts Cu's and Ag's filled d levels too high, so such a compound's gap is typically 0.8 to 1.5 eV too narrow, and can close."], "caution": "Some of these results are doubtful; see the notes after them.", "structure": {"cell": {"a": 8.134, "b": 9.016, "c": 8.131, "beta": 116.92}, "sites": [["Ag", "4e", 0, 0.3184, 0.25], ["Ce", "4a", 0, 0, 0], ["V", "4e", 0, 0.6475, 0.25], ["O", "4e", 0, 0.0777, 0.25], ["O", "8f", 0.0398, 0.2435, 0.601], ["O", "8f", 0.1876, 0.4654, 0.871]], "relaxed_in": "r²SCAN", "starting_structure": "a calculated one from the Alexandria database"}, "values": {"electron_mass_mₑ": "over 50", "electron_masses_by_direction_mₑ": {"along c": "over 50", "normal to the bc plane": "over 50", "along b": "over 50"}, "electron_density_of_states_mass_mₑ": 46, "effective_density_of_conduction_states_at_300_K_per_cm3": 7.7e+21, "conduction_bottom_at": "Γ", "distance_to_the_next_conduction_band_eV": 0.0, "hole_mass_mₑ": 5.6, "hole_masses_by_direction_mₑ": {"at 7° from c": 3.5, "along b": 7.8, "at 7° from the normal to the bc plane": 7.9}, "hole_density_of_states_mass_mₑ": 9.3, "effective_density_of_valence_states_at_300_K_per_cm3": 7.1e+20, "valence_top_at": "zone-boundary point k = (0.5, 0.5, −0.5)", "distance_to_the_next_valence_band_eV": 0.0}, "ground_state": {"method": "r²SCAN", "program": "dft", "energy_above_hull_meV_per_atom": 61, "magnetic_order": "none"}, "notes_on_the_results": {"notes": ["Electrons, whose edge lies at Γ: 100 mₑ along c, 580 normal to the bc plane and 880 along b, with a harmonic mean of 230. Their density-of-states mass, with all bands and valleys, is 45.7 mₑ. At the edge's own wavevector, the next band lies 0.04 eV higher. Among the states within 0.1 eV of the edge, that vertical distance falls to zero.", "HSE06 puts the conduction bottom at zone-boundary point k = (0, 1, 0), so the electrons' masses may differ from these.", "The gap of these bands, 1.72 eV, is well under HSE06's with spin–orbit coupling, 3.09, so their edges may be other states than the real ones, or have other shapes.", "The conduction band may be cerium's 4f, which r²SCAN misplaces.", "A check of the slopes at some points suggests that the interpolation makes the electrons about 10% too heavy."], "on_the_method": {"known_error": "We have no test on bands as narrow as its electrons' and holes', whose masses depend strongly on the functional, and whose real carriers often hop as small polarons."}}, "run_times": {"this_property": ["r²SCAN single point with band energies, 5 runs (16 atoms, 36 k-points): from 10 s (bands at 55 k-points) to 36 s (bands at 320 k-points) on 16 vCPUs (Intel Xeon), summing to 1.8 min.", "r²SCAN single point with band energies (16 atoms, 36 k-points, bands at 1 k-point): 18 s on 4 vCPUs (Intel Xeon).", "BoltzTraP2, band interpolation and Boltzmann transport (16 atoms, 16 bands, 428 irreducible k-points): 9 s on 4 vCPUs (Intel Xeon).", "Together these used 31 vCPU-minutes."]}}